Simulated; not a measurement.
{"formula": "Ti5InGa4", "space_group": "P4/mmm", "property": "orbital make-up of the electronic states", "method": {"name": "r²SCAN, with Löwdin's projections of the states", "program": "our DFT code", "known_error": "In our tests on 61 crystals, our DFT code and VASP agreed within 0.05 eV on a centre and 1 point on a share nine times in ten, but another choice of orbitals often changes a share by 10 to 60% of itself, and typically moves a centre by 0.1 eV, or by 0.3 for an early metal's d and 0.7 for a metal's p."}, "notes": ["Our DFT code projects the states on free atoms' orbitals, made orthogonal by Löwdin's method, and our own script averages over energy, so counts and shares are approximate.", "A shell's centre is the mean energy of the middle 80% of its filled states, over all its element's atoms, and its marks are the means around their 10% and 90% points. Its count includes its share of the bonds, so a formally empty shell has one too.", "Energies are from the Fermi level, and states are counted down to −17 eV. A shell may have gaps between its marks, so its centre is a mean and needn't be a level. Weight in a distant band can pull a mark far out, and the centre too.", "Densities of states are of both spins, and are converged to about 5%, except beside narrow peaks and in dips. Those at the Fermi level are averaged over about 0.1 eV, so beside a steep edge they take in its tail.", "The rest of the states lies in shells that aren't named, such as most elements' outer s, or in no orbital, as between the atoms. Most metals' empty p shells aren't projected on, so their neighbours' counts and shares take in part of that weight.", "These states are calculated without spin–orbit coupling, which would split In 5p."], "values": {"filled_shells": {"Ti 3d": {"electrons_per_atom": 3.0, "centre_eV": -1.44, "lower_mark_eV": -4.4, "upper_mark_eV": -0.2}, "In 5s": {"electrons_per_atom": 1.0, "centre_eV": -6.48, "lower_mark_eV": -9.4, "upper_mark_eV": -2.7}, "In 5p": {"electrons_per_atom": 2.4, "centre_eV": -3.35, "lower_mark_eV": -7.7, "upper_mark_eV": -1.0}, "Ga 4s": {"electrons_per_atom": 1.1, "centre_eV": -6.99, "lower_mark_eV": -9.5, "upper_mark_eV": -3.5}, "Ga 4p": {"electrons_per_atom": 2.4, "centre_eV": -3.22, "lower_mark_eV": -7.5, "upper_mark_eV": -1.1}}, "states_at_the_fermi_level_per_eV_per_atom": 0.64, "mean_states_per_eV_per_atom_in_ranges_from_the_fermi_level": {"−1.5 to 0 eV": 0.71, "−0.3 to 0 eV": 0.74, "0 to 0.3 eV": 0.61, "0 to 1.5 eV": 0.71}, "shares_at_the_fermi_level_percent": {"Ti 3d": 81, "Ga 4p": 10, "In 5p": 3, "Ga 4s": 1, "the rest": 4}, "states_at_the_fermi_level_per_eV_per_atom_of_its_element": {"Ti 3d": 1.04, "In 5s": 0.014, "In 5p": 0.18, "Ga 4s": 0.019, "Ga 4p": 0.16}}, "structure": {"cell": {"a": 2.843, "c": 19.969}, "sites": [["Ti", "1a", 0, 0, 0], ["Ti", "2g", 0, 0, 0.1955], ["Ti", "2g", 0, 0, 0.3867], ["In", "1d", 0.5, 0.5, 0.5], ["Ga", "2h", 0.5, 0.5, 0.0974], ["Ga", "2h", 0.5, 0.5, 0.2917]], "relaxed_in": "r²SCAN", "starting_structure": "a calculated one from the Alexandria database"}, "ground_state": {"method": "r²SCAN", "program": "our DFT code", "energy_above_hull_meV_per_atom": 18, "magnetic_order": "none"}, "notes_on_the_results": {"notes": ["Within 1.5 eV of the Fermi level the density of states, per eV and atom and averaged over about 0.1 eV, is highest (1.14) at the upper end of that range. Within 1.5 eV of the Fermi level it is lowest (0.43) at −1.20 eV."]}, "run_times": {"this_property": ["Our DFT code, r²SCAN single point with density of states (10 atoms, 432 k-points, 2,116-point k-mesh for the density of states): 23 s on 16 vCPUs (AMD EPYC)."]}}